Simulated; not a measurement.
{"formula": "Ni3PdSi4", "space_group": "P2_1/m", "property": "optical response and colour of a metal", "method": {"name": "r²SCAN", "program": "dft", "known_error": "In our tests on 21 metals, its reflectance near 633 nm missed the measured one by 4 percentage points in the median, but by 19 to 28 in copper, TiN and AuAl₂, and in an earlier test by 38 in VN."}, "notes": ["The spectrum is that of independent particles, without local fields or spin–orbit coupling. The free electrons' damping isn't calculated, but taken as 0.1 eV. The transitions between bands are smeared by 0.1 eV, and their lifetimes, which would smooth peaks and dips, are left out.", "A reflectance is a flat surface's at normal incidence, and the colour is that of its mirror reflection in daylight. They and ε are means over polarisations. The film is free-standing and has that mean ε, and the sunlight is AM1.5G. The sphere is far smaller than the wavelength, and a value for a range is a mean over photon energy.", "The lowest plasmon is taken as the first energy at which ε₁ rises through zero with an ε₂ under 2, or under 5 if that zero is sharp. The strongest peak of energy loss can lie far higher. Over 8 eV ε₁ often grazes zero, so the plasmon can be many eV wide, and another zero could have counted. Its energy hasn't been tested against measurement."], "structure": {"cell": {"a": 5.247, "b": 3.362, "c": 11.474, "beta": 90.28}, "sites": [["Ni", "2e", 0.0026, 0.25, 0.3509], ["Ni", "2e", 0.5063, 0.25, 0.4103], ["Ni", "2e", 0.5079, 0.25, 0.9006], ["Pd", "2e", 0.0063, 0.25, 0.8412], ["Si", "2e", 0.1786, 0.25, 0.5395], ["Si", "2e", 0.2023, 0.25, 0.0392], ["Si", "2e", 0.6615, 0.25, 0.2203], ["Si", "2e", 0.6766, 0.25, 0.6979]], "relaxed_in": "r²SCAN", "starting_structure": "an ordered model of a disordered alloy, made by putting other elements into a structure from the Materials Project or the Crystallography Open Database and relaxing it with the learned potential PET-OMat"}, "values": {"unscreened_plasma_energy_of_free_electrons_eV": 5.05, "least_unscreened_plasma_energy_over_polarisations_eV": 4.42, "polarisation_of_plasmon_and_onset": "in the direction in which the crystal conducts best", "lowest_plasmon_eV": 20.62, "interband_onset_eV": null, "reflectance_percent": {"450 nm": 48, "550 nm": 50, "633 nm": 49, "650 nm": 49}, "permittivity_at_633_nm": {"ε1": 6.2, "ε2": 19}, "interband_ε2": {"0.5 eV": 31, "0.75 eV": 19, "1 eV": 14, "1.25 eV": 13, "1.5 eV": 15, "2 eV": 19, "3 eV": 14, "5 eV": 12}, "colour_CIELAB": {"L*": 76, "a*": -2, "b*": 2, "C*": 3}, "sunlight_absorbed_by_an_opaque_piece_percent": 46, "daylight_through_a_10_nm_film_percent": 23, "width_of_hyperbolic_range_eV": 0.0, "absorption_of_a_small_sphere_in_water_um2_per_um3": {"400 to 700 nm": 14, "700 to 1350 nm": 7.5}, "mean_interband_ε2_from_800_to_2500_nm": 17}, "ground_state": {"method": "r²SCAN", "program": "dft", "energy_above_hull_meV_per_atom": 32, "magnetic_order": "none"}, "notes_on_the_results": {"notes": ["The free electrons' plasma energy is 5.05 eV (5.5 along a, 5.2 along b and 4.4 along c). The plasmon is given for light polarised in the direction in which the crystal conducts best. That polarisation's ε₁ first rises through zero at 1.35 eV, but with an ε₂ of 12 that is too damped to count as a plasmon. The lowest zero that is sharp, or has little loss, is the plasmon at 20.62 eV.", "Up to 8 eV, the mean ε₂ of the transitions between bands has a local peak of 19 at 2.1 eV. For light polarised in the direction in which the crystal conducts best, the ε₂ of the transitions between bands is already over 1 at 0.3 eV, the lowest energy that is looked at, so no onset is given. A clear window, in which it stays under 1 just above the plasmon, is looked for only where the plasmon lies under 5 eV.", "At 633 nm, depending on the polarisation, the reflectance runs from 45 to 52%, a contrast of 8 points by the unrounded values.", "Between 0.5 and 5 eV, a small sphere of it in water absorbs with its most prominent peak at 1.24 eV, where its cross-section for each volume is 9.0 μm² per μm³ and ε is −3.3 + 12i for the polarisation that absorbs most. By 5 eV that cross-section has risen further, to 42. The sphere's plasmon needs ε₁ near −3.5 and a small ε₂.", "From 4.56 eV to 4.94 eV, ε₁ is negative for one polarisation and positive for another, and that is the widest of several such stretches. But to count as hyperbolic it has to be larger in size than ε₂ in both, and no such range is 0.05 eV wide. Within that stretch it comes nearest at 4.69 eV, where ε is −0.61 + 13i at 37° from a and 0.71 + 14i at 37° from c."]}, "run_times": {"this_property": ["r²SCAN single point with independent-particle optics (16 atoms, 300 k-points, 105 empty bands): 46 min on 16 vCPUs (Intel Xeon)."]}}